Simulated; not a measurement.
{"material": "YB₁₂ on α-Ga₂O₃(11-20)", "family": "contacts to zinc oxide and gallium oxide", "design": {"semiconductor": "alpha-Ga2O3", "face": "(11-20)", "contact": "YB12"}, "name": "YB₁₂ on α-Ga₂O₃(11-20)", "semiconductor": "alpha-Ga2O3", "semiconductor_face": "(11-20)", "contact": "YB12", "contact_structure": "relaxed from COD 2310102", "contact_space_group": "Fm-3m", "spin": "none, so any magnetic order is left out", "terminating_element": null, "segregated_element": null, "method": "Periodic cells of alternating semiconductor and contact, each with two interfaces and its own orientation of the contact, which takes the strain. The learned potential PET-MAD chose each cell's endings and arrangement. Our DFT code then relaxed all but the semiconductor's middle in r²SCAN (PAW, 480 eV). A barrier joins r²SCAN's Fermi level to the bulk's HSE06 band edges through the electrostatic potential in that middle, with spin–orbit coupling in the valence edge. It and the interface energy are means of the cell's two interfaces. The interface energy is against the bulk semiconductor and the strained contact, whose strain energy is the learned potential's, at the chemical potentials given, which are in the middle of any range that is left free, and against the pure element for any added atoms. That with no reservoir has each cell at the potentials that favour it least, of those that the two crystals allow. A relaxation has settled once its forces are under 0.12 eV/Å and the next step promises under 0.03 eV, or once they are under 0.35 eV/Å and two steps have gained under 0.03 eV.", "check_against_measurements": {"summary": "This method failed its comparison with measurements on such contacts. Against published electron barriers of 28 contacts on ZnO and β-Ga₂O₃, it was 0.57 eV off (root mean square), and 0.28 eV too low on average. The difference between two contacts was 0.75 eV off, which is worse than the 0.25 eV of predicting none, as it makes barriers vary with the metal far more than measured ones do. Compounds and interface energies are unchecked. That comparison came before the search was made to favour stoichiometric faces, and a rerun of most of its cases was still worse than predicting none. The calculated gaps of ZnO and β-Ga₂O₃ are only 2.50 and 4.19 eV, against a measured 3.35 (as quoted in Allen's thesis, University of Canterbury, 2008) and 4.88 (as quoted by Mock et al., Physical Review B 96, 245205, 2017), so hole barriers are probably too low. So these values are this method's, and aren't known to be a real contact's.", "properties": {}}, "notes": ["every interface is clean and at 0 K; the search lets the outer 3 to 4 Å of each crystal mix, which for a reactive metal can take up most or all of the contact, as that may be only 11 Å thick", "the search is short and can miss the lowest arrangement, and the barriers have no image lowering or band bending", "the k-mesh is shifted to leave out the zone's centre, so states at a band's very edge aren't sampled; a negative barrier means that the Fermi level lies in the band, and its size is rough", "VASP supplied the band edges' small steps from the k-mesh to the true extrema, and the spin–orbit shift", "in choosing the cells, any more or less O than a stoichiometric face has was priced at whichever end of the semiconductor's range of chemical potentials favours it least"], "caution": "Some of these results are doubtful; see the notes after them.", "electron_barrier_eV": -0.57, "hole_barrier_eV": 5.19, "hse06_band_gap_eV": 4.62, "interface_energy_J_per_m2": -1.06, "interface_energy_with_no_reservoir_J_per_m2": 1.63, "values_are": "means over the cells", "cells_without_a_result": 0, "barrier_standard_error_eV": 0.27, "barrier_standard_error_is": "from the 0.27 eV by which such a contact's cells usually scatter", "chemical_potentials_against_the_elements_eV": {"Ga": -2.59, "O": -1.72, "Y": -1.74, "B": -0.14}, "cells": [{"contact_face": "(110)", "contact_strains_percent": [3.6, -5.9], "area_angstrom2": 38.7, "formula": "B54Ga32O54Y6", "electron_barrier_eV": -0.57, "hole_barrier_eV": 5.19, "interface_energy_J_per_m2": -1.06, "rough_electron_barriers_at_the_semiconductors_upper_and_lower_faces_from_the_field_in_its_middle_eV": [-0.48, -0.66], "depth_of_the_deepest_atom_whose_bonding_differs_from_the_bulks_angstrom": 4.3, "k_mesh": [6, 4, 1], "largest_force_eV_per_angstrom": 0.087, "relaxation_settled": true, "thickest_mixed_layer_angstrom": 0.4, "contact_atoms": 60, "contact_atoms_over_3.6_angstrom_from_the_semiconductors": 35, "structure_from_the_learned_potential": {"lattice_angstrom": [[5.325, 0.0, 0.0], [0.659, 7.264, 0.0], [-0.184, -1.875, 34.705]], "species": ["B", "B", "B", "B", "B", "B", "B", "B", "B", "B", "B", "Y", "B", "B", "Y", "B", "B", "O", "O", "O", "B", "O", "O", "O", "Ga", "Ga", "Ga", "Ga", "O", "O", "O", "O", "O", "O", "Ga", "Ga", "Ga", "Ga", "O", "O", "O", "O", "O", "O", "Ga", "Ga", "Ga", "Ga", "O", "O", "O", "O", "O", "O", "Ga", "Ga", "Ga", "Ga", "O", "O", "O", "O", "O", "O", "Ga", "Ga", "Ga", "Ga", "O", "O", "O", "O", "O", "O", "Ga", "Ga", "Ga", "Ga", "O", "O", "O", "O", "O", "O", "Ga", "Ga", "Ga", "Ga", "O", "O", "O", "O", "O", "O", "Ga", "Ga", "Ga", "Ga", "O", "O", "O", "O", "O", "B", "O", "B", "Y", "B", "B", "B", "B", "B", "B", "B", "B", "B", "B", "Y", "B", "B", "B", "B", "B", "B", "B", "B", "B", "B", "B", "B", "Y", "B", "B", "B", "B", "B", "B", "B", "B", "B", "B", "B", "B", "Y", "B", "B"], "cartesian_positions_angstrom": [[2.303, 4.998, -14.447], [5.35, 2.745, -14.436], [5.144, -0.052, -14.334], [3.51, 2.392, -14.25], [3.353, 0.394, -14.162], [1.092, 4.006, -13.695], [4.744, 1.395, -13.568], [2.992, 6.34, -13.425], [1.23, 5.908, -13.447], [2.807, 3.634, -13.382], [3.788, 4.964, -12.717], [1.52, 1.774, -12.399], [5.522, 4.736, -12.408], [2.361, 5.836, -11.825], [4.913, 6.984, -11.659], [2.807, 4.097, -11.59], [1.216, 4.347, -11.127], [2.373, 6.782, -10.748], [3.765, 3.872, -10.401], [5.11, 1.813, -10.393], [3.935, 2.522, -10.267], [2.863, 1.776, -9.759], [1.068, 4.278, -9.652], [5.151, 6.523, -9.478], [1.751, 6.249, -8.957], [1.36, 2.567, -8.734], [4.637, 4.732, -8.731], [4.355, 0.916, -8.571], [0.93, 0.73, -8.089], [4.78, 2.886, -8.019], [3.082, 5.427, -7.928], [5.779, 5.436, -7.263], [2.139, 2.931, -7.058], [3.506, 0.666, -6.974], [1.92, 4.7, -6.268], [1.638, 1.048, -6.224], [4.012, 2.607, -6.218], [4.348, 6.182, -6.189], [3.841, 4.37, -5.532], [2.43, 6.534, -5.54], [5.484, 1.812, -5.317], [2.826, 1.825, -4.765], [1.182, 4.334, -4.546], [5.118, 6.557, -4.514], [1.357, 2.582, -3.738], [4.298, 1.05, -3.738], [4.627, 4.682, -3.738], [1.687, 6.214, -3.738], [0.873, 0.713, -2.982], [4.781, 2.919, -2.982], [3.157, 5.448, -2.76], [5.819, 5.448, -2.225], [3.536, 0.713, -2.003], [2.119, 2.919, -2.003], [4.349, 6.214, -1.246], [1.965, 4.682, -1.246], [1.635, 1.05, -1.246], [4.019, 2.582, -1.246], [3.865, 4.345, -0.489], [2.449, 6.551, -0.489], [5.49, 1.816, -0.267], [2.827, 1.816, 0.267], [1.203, 4.345, 0.489], [5.111, 6.551, 0.489], [1.357, 2.582, 1.246], [4.298, 1.05, 1.246], [4.627, 4.682, 1.246], [1.687, 6.214, 1.246], [0.873, 0.713, 2.003], [4.781, 2.919, 2.003], [3.157, 5.448, 2.225], [0.494, 5.448, 2.76], [3.536, 0.713, 2.982], [2.119, 2.919, 2.982], [4.349, 6.214, 3.738], [1.965, 4.682, 3.738], [1.635, 1.05, 3.738], [4.019, 2.582, 3.738], [3.836, 4.34, 4.544], [2.454, 6.562, 4.506], [5.486, 1.813, 4.758], [2.817, 1.803, 5.318], [1.152, 4.382, 5.528], [5.083, 6.533, 5.566], [1.342, 2.616, 6.201], [1.687, 6.203, 6.174], [4.294, 1.048, 6.245], [4.553, 4.718, 6.289], [0.824, 0.663, 6.996], [4.798, 2.933, 7.007], [3.05, 5.404, 7.23], [5.664, 5.389, 8.051], [2.129, 2.878, 8.002], [3.584, 0.754, 8.146], [1.644, 1.033, 8.608], [4.083, 2.553, 8.693], [1.966, 4.705, 8.689], [4.46, 6.307, 9.149], [2.544, 6.58, 9.446], [0.296, 1.93, 9.671], [3.64, 4.163, 9.687], [0.853, 3.956, 10.815], [5.124, 6.718, 10.833], [0.571, 2.598, 10.892], [3.106, 2.26, 10.897], [3.352, 3.62, 10.988], [2.105, 6.744, 11.623], [1.243, 4.369, 12.261], [4.928, 6.727, 12.273], [2.533, 1.785, 12.246], [0.818, 1.924, 12.396], [2.968, 4.378, 12.402], [3.339, 0.635, 13.152], [5.707, 5.476, 13.194], [3.903, 5.568, 13.22], [5.15, 0.749, 13.256], [1.944, 3.102, 13.254], [4.542, 3.133, 14.114], [1.316, 6.709, 14.148], [3.027, 6.781, 14.148], [1.922, 3.113, 14.947], [3.428, 0.712, 14.961], [5.642, 5.455, 14.961], [3.859, 5.548, 15.044], [5.215, 0.736, 15.043], [2.874, 4.343, 15.88], [0.882, 1.947, 15.877], [2.688, 1.883, 15.884], [4.923, 6.735, 15.915], [1.056, 4.286, 15.894], [2.192, 6.754, 16.774], [3.638, 3.083, 16.852], [5.35, 3.141, 16.813], [4.953, 6.734, 17.637], [1.068, 4.298, 17.686], [2.651, 1.786, 17.628], [0.876, 1.928, 17.701], [2.861, 4.427, 17.66], [5.185, 0.725, 18.527], [3.832, 5.64, 18.539], [5.626, 5.453, 18.602], [2.052, 3.106, 18.536], [3.352, 0.605, 18.575], [4.528, 3.17, 19.376], [1.223, 6.698, 19.608], [2.929, 6.781, 19.501]]}, "structure_relaxed_in_r2scan": {"lattice_angstrom": [[5.325, 0.0, 0.0], [0.659, 7.264, 0.0], [-0.157, -1.851, 34.647]], "species": ["B", "B", "B", "B", "B", "B", "B", "B", "B", "B", "B", "Y", "B", "B", "Y", "B", "B", "O", "O", "O", "B", "O", "O", "O", "Ga", "Ga", "Ga", "Ga", "O", "O", "O", "O", "O", "O", "Ga", "Ga", "Ga", "Ga", "O", "O", "O", "O", "O", "O", "Ga", "Ga", "Ga", "Ga", "O", "O", "O", "O", "O", "O", "Ga", "Ga", "Ga", "Ga", "O", "O", "O", "O", "O", "O", "Ga", "Ga", "Ga", "Ga", "O", "O", "O", "O", "O", "O", "Ga", "Ga", "Ga", "Ga", "O", "O", "O", "O", "O", "O", "Ga", "Ga", "Ga", "Ga", "O", "O", "O", "O", "O", "O", "Ga", "Ga", "Ga", "Ga", "O", "O", "O", "O", "O", "B", "O", "B", "Y", "B", "B", "B", "B", "B", "B", "B", "B", "B", "B", "Y", "B", "B", "B", "B", "B", "B", "B", "B", "B", "B", "B", "B", "Y", "B", "B", "B", "B", "B", "B", "B", "B", "B", "B", "B", "B", "Y", "B", "B"], "cartesian_positions_angstrom": [[2.342, 4.989, -14.405], [5.367, 2.74, -14.405], [5.148, -0.044, -14.304], [3.534, 2.403, -14.231], [3.357, 0.413, -14.122], [1.1, 4.005, -13.669], [4.729, 1.4, -13.502], [2.974, 6.354, -13.411], [1.243, 5.915, -13.434], [2.82, 3.622, -13.348], [3.78, 4.966, -12.732], [1.539, 1.762, -12.427], [5.518, 4.729, -12.379], [2.354, 5.815, -11.822], [4.892, 7.011, -11.671], [2.811, 4.084, -11.583], [1.212, 4.334, -11.123], [2.402, 6.767, -10.744], [3.774, 3.878, -10.383], [5.116, 1.815, -10.343], [3.924, 2.52, -10.296], [2.868, 1.777, -9.733], [1.083, 4.285, -9.638], [5.165, 6.519, -9.471], [1.771, 6.252, -8.982], [1.36, 2.562, -8.749], [4.645, 4.739, -8.745], [4.353, 0.916, -8.586], [0.933, 0.721, -8.069], [4.799, 2.901, -7.986], [3.09, 5.44, -7.894], [5.768, 5.427, -7.23], [2.134, 2.921, -7.038], [3.527, 0.678, -6.951], [1.916, 4.699, -6.28], [1.639, 1.05, -6.239], [4.022, 2.613, -6.229], [4.344, 6.179, -6.196], [3.834, 4.365, -5.499], [2.43, 6.541, -5.515], [5.49, 1.814, -5.282], [2.827, 1.824, -4.737], [1.187, 4.342, -4.52], [5.11, 6.551, -4.49], [1.357, 2.582, -3.738], [4.298, 1.05, -3.738], [4.627, 4.682, -3.738], [1.687, 6.214, -3.738], [0.873, 0.713, -2.982], [4.781, 2.919, -2.982], [3.157, 5.448, -2.76], [5.819, 5.448, -2.225], [3.536, 0.713, -2.003], [2.119, 2.919, -2.003], [4.349, 6.214, -1.246], [1.965, 4.682, -1.246], [1.635, 1.05, -1.246], [4.019, 2.582, -1.246], [3.865, 4.345, -0.489], [2.449, 6.551, -0.489], [5.49, 1.816, -0.267], [2.827, 1.816, 0.267], [1.203, 4.345, 0.489], [5.111, 6.551, 0.489], [1.357, 2.582, 1.246], [4.298, 1.05, 1.246], [4.627, 4.682, 1.246], [1.687, 6.214, 1.246], [0.873, 0.713, 2.003], [4.781, 2.919, 2.003], [3.157, 5.448, 2.225], [0.494, 5.448, 2.76], [3.536, 0.713, 2.982], [2.119, 2.919, 2.982], [4.349, 6.214, 3.738], [1.965, 4.682, 3.738], [1.635, 1.05, 3.738], [4.019, 2.582, 3.738], [3.835, 4.343, 4.521], [2.437, 6.552, 4.489], [5.48, 1.81, 4.73], [2.81, 1.805, 5.287], [1.136, 4.369, 5.492], [5.065, 6.528, 5.541], [1.333, 2.618, 6.21], [1.666, 6.18, 6.19], [4.275, 1.037, 6.257], [4.528, 4.711, 6.31], [0.826, 0.664, 6.962], [4.781, 2.915, 7.001], [3.013, 5.368, 7.226], [5.662, 5.408, 7.996], [2.13, 2.866, 7.988], [3.571, 0.727, 8.126], [1.631, 1.005, 8.593], [4.056, 2.521, 8.713], [1.913, 4.673, 8.75], [4.434, 6.255, 9.156], [2.526, 6.569, 9.436], [0.3, 1.919, 9.629], [3.682, 4.204, 9.633], [0.911, 3.963, 10.708], [5.132, 6.726, 10.801], [0.599, 2.604, 10.842], [3.145, 2.309, 10.824], [3.387, 3.668, 10.944], [2.127, 6.772, 11.619], [1.307, 4.414, 12.205], [4.933, 6.742, 12.24], [2.549, 1.802, 12.196], [0.838, 1.934, 12.336], [3.006, 4.414, 12.357], [3.363, 0.672, 13.112], [5.739, 5.497, 13.148], [3.937, 5.588, 13.19], [5.171, 0.753, 13.203], [1.966, 3.122, 13.207], [4.582, 3.158, 14.075], [1.337, 6.73, 14.143], [3.054, 6.806, 14.129], [1.966, 3.124, 14.917], [3.458, 0.73, 14.936], [5.656, 5.45, 14.919], [3.878, 5.575, 15.005], [5.234, 0.767, 14.994], [2.879, 4.365, 15.849], [0.898, 1.985, 15.832], [2.707, 1.884, 15.857], [4.988, 6.747, 15.868], [1.066, 4.293, 15.845], [2.204, 6.781, 16.756], [3.652, 3.102, 16.832], [5.368, 3.167, 16.778], [5.026, 6.735, 17.598], [1.101, 4.291, 17.664], [2.686, 1.778, 17.593], [0.905, 1.971, 17.664], [2.898, 4.456, 17.624], [5.201, 0.762, 18.505], [3.874, 5.675, 18.497], [5.66, 5.441, 18.585], [2.139, 3.113, 18.5], [3.378, 0.59, 18.515], [4.552, 3.198, 19.366], [1.261, 6.737, 19.575], [2.963, 6.809, 19.476]]}}], "notes_on_the_results": {"notes": ["in cell 1 one or more of the contact's atoms have at least four O neighbours, as in their oxide, which the mixed layer's thickness can miss; the barrier is that of this reacted interface", "in cell 1 the two interfaces together hold much more O than the semiconductor's formula gives, as the search could add and remove atoms; a real contact with less O to draw on could have another barrier", "at electron barriers under 0.27 eV the Fermi level is inside r²SCAN's own conduction band, whose electrons may hold the barrier up", "a negative interface energy may mean that the two crystals gain by reacting, or may come from where a free chemical potential was put in its range. The barrier is that of the arrangements found, and another search could give a different one", "the search could add or remove atoms at the chemical potentials given, as if from a reservoir, and the interface energy includes what that gained; had the two crystals been their only source, with pure elements left over, the same cells would give 1.63 J/m², or less if those elements reacted in turn"]}, "run_times": ["structure search with the learned potential PET-MAD (146 atoms): 855 s on 16 vCPUs (AMD EPYC).", "r²SCAN relaxation in our DFT code (146 atoms): 159 s on 16 vCPUs (Intel Xeon).", "r²SCAN single point in our DFT code (146 atoms): 538 s on 16 vCPUs (Intel Xeon)."]}